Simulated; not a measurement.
{"formula": "Tl4USe5", "space_group": "I4/m", "property": "refractive index and optical absorption", "method": {"name": "r²SCAN+rVV10 by independent particles, moved to HSE06's gap, without excitons, local fields, phonons or spin–orbit coupling", "program": "dft", "known_error": "In our tests on 54 crystals with direct gaps over 1.2 eV, it missed the refractive index measured below the gap by 3% on average, while Abbe numbers were about a quarter too high, and absorption near the edge was often only half the measured."}, "notes": ["The onsets share the error of HSE06's gap. In our three tests on gaps that end in an empty f level, HSE06 without spin–orbit coupling lay 0 to 1.1 eV above the measured optical gap.", "Coordinates of k are in the reciprocal axes of the conventional cell.", "The remaining notes are on the crystal's structure and ground state.", "Without spin–orbit coupling, a narrow gap in r²SCAN+rVV10 of a compound of Sb, Te, Hg or Tl can be too wide as well as too narrow.", "With spin–orbit coupling a gap in r²SCAN+rVV10 is usually too narrow, so it needn't be nearer the real one than the gap without."], "caution": "Some of these results are doubtful; see the notes after them.", "values": {"refractive_index_at_long_wavelengths": 3.21, "electronic_permittivity": 10.3, "refractive_index_at_589_nm": 3.82, "refractive_index_at_589_nm_by_polarisation": {"across c": 3.79, "along c": 3.9}, "birefringence_at_long_wavelengths": 0.002, "birefringence_at_589_nm": 0.114, "abbe_number": null, "onset_of_direct_absorption_at_1_per_μm_eV": 1.6, "onset_above_band_gap_eV": 0.08, "onset_of_direct_absorption_at_10_per_μm_eV": 1.65, "direct_absorption_at_589_nm_per_μm": 19, "efficiency_of_an_ideal_solar_cell_0.5_μm_thick_by_direct_absorption_percent": 29.2}, "structure": {"cell": {"a": 9.928, "c": 5.963}, "sites": [["Tl", "8h", 0.1801, 0.4208, 0], ["U", "2a", 0, 0, 0], ["Se", "2b", 0, 0, 0.5], ["Se", "8h", 0.1121, 0.7596, 0]], "relaxed_in": "r²SCAN+rVV10", "starting_structure": "a calculated one from the Open Quantum Materials Database"}, "ground_state": {"method": "r²SCAN+rVV10", "program": "dft", "energy_above_hull_meV_per_atom": 53, "magnetic_order": "none"}, "notes_on_the_results": {"notes": ["Every transition is moved up by 0.76 eV, which makes the least direct gap 1.53 eV, as in HSE06. That is also its band gap, to within 0.02 eV.", "The transition across r²SCAN+rVV10's least direct gap, at a point near k = (0.04, 0.04, 0.53), is forbidden or nearly so: its Kane energy 2|p|²/m is under 0.01 eV. The first transition at that point whose mean Kane energy is 1 eV or more lies 2.59 eV higher.", "The polarisations' onsets lie close together: their spread, from where one reaches 1 per μm to where all do, is 0.04 eV.", "Up to 9 eV, the mean ε₂, smoothed by 0.1 eV, has peaks of 9.2 at 2.7 eV and 16 at 4.9 eV.", "Light of 589 nm lies above the direct gap, so the index there is the real part of a complex one, which we haven't tested and which can change fast with the wavelength. The mean index doesn't rise from 656 nm to 486, where it is 3.80 and 3.45, so it has no Abbe number.", "Sunlight (AM1.5G) offers 28.3 mA/cm² above the band gap of 1.52 eV, of which a film 500 nm thick on a mirror, with no reflection at its front, absorbs 26.0. With only the radiative loss of a perfect absorber with that gap, a film's efficiency would be 29.2%.", "With an empty 5f shell, the real absorption can begin far under HSE06's gap. UO₃'s begins about 1 eV under it (Wei et al., Chem. Sci. 16, 6744, 2025), and uranyl salts absorb from 2.5 eV (Skrodzki et al., Sci. Rep. 8, 11629, 2018), though our HSE06 gives UO₂F₂ a gap of 5.0 eV. If p, d or f levels of Tl and uranium form a band edge, spin–orbit coupling mixes them, which can brighten a weak or forbidden transition, though not one that parity forbids. r²SCAN+rVV10 misplaces the f levels of uranium, so the transitions from or to them are unreliable.", "Spin–orbit coupling, which is left out, narrows the least direct gap by 0.40 eV, and may move the onsets by as much. A solar cell's efficiency could be far from this one.", "The remaining notes are on the crystal's structure and ground state.", "The crystal's relaxation began in space group I4 with 10 atoms in the primitive cell, and ended within 0.03 Å of the higher symmetry of space group I4/m."]}, "run_times": {"this_property": ["HSE06 single point with band energies (10 atoms, 81 k-points, bands at 6 k-points): 7.3 min on 16 vCPUs (Intel Xeon).", "r²SCAN+rVV10 single point with independent-particle optics (10 atoms, 108 k-points, 54-point k-mesh for the optics, 138 bands, k·p interpolation between the k-points): 2.6 min on 4 vCPUs (Intel Xeon).", "r²SCAN+rVV10 single point with independent-particle optics (10 atoms, 108 k-points, 1 k-point for the optics, 29 empty bands): 93 s on 4 vCPUs (Intel Xeon).", "Together these used 2.2 vCPU-hours."]}}